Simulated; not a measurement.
{"formula": "C10H7F2N3O", "space_group": "P-1", "property": "effective masses", "method": {"name": "r²SCAN+rVV10 without spin–orbit coupling or phonons, as the bare bands' conductivity masses, averaged over each edge's carriers at 300 K", "program": "The DFT code and BoltzTraP2 26.3.1"}, "notes": ["A carrier's mass is the harmonic mean over directions.", "The distance to the next band is the least at one k-point, among the states within 0.1 eV of the edge.", "A density-of-states mass gives the effective density of states at 300 K, and can lie under the conductivity mass where a band isn't parabolic.", "Values are capped at 50 mₑ. A heavier mass is only rough, and the interpolation's noise can make it far too light.", "Coordinates of k are in the reciprocal axes of the conventional cell.", "The remaining notes are on the crystal's structure and ground state.", "In a crystal of molecules, the gap in r²SCAN+rVV10 was typically 35 to 45% narrower than by G₀W₀ in our tests."], "values": {"electron_mass_mₑ": "over 50", "electron_masses_by_direction_mₑ": {"at 16° from the normal to the bc plane": 39, "at 16° from c": "over 50", "at 2° from the normal to the ac plane": "over 50"}, "electron_density_of_states_mass_mₑ": 18, "effective_density_of_conduction_states_at_300_K_per_cm3": 1.9e+21, "conduction_bottom_at": "near k = (0.24, −0.12, 0.21)", "distance_to_the_next_conduction_band_eV": 0.11, "hole_mass_mₑ": 3.0, "hole_masses_by_direction_mₑ": {"along a": 1.1, "at 13° from c": 34, "at 9° from the normal to the ac plane": 37}, "hole_density_of_states_mass_mₑ": 4.4, "effective_density_of_valence_states_at_300_K_per_cm3": 2.3e+20, "valence_top_at": "zone-boundary point k = (0.5, −0.5, 0)", "distance_to_the_next_valence_band_eV": 0.04}, "structure": {"cell": {"a": 4.65, "b": 9.672, "c": 10.361, "alpha": 77.29, "beta": 80.61, "gamma": 89.08}, "sites": [["C", "2i", 0.0635, 0.3141, 0.2605], ["C", "2i", 0.1072, 0.1647, 0.1073], ["C", "2i", 0.0961, 0.7588, 0.9619], ["C", "2i", 0.1408, 0.6025, 0.8047], ["C", "2i", 0.1654, 0.4166, 0.6599], ["C", "2i", 0.1896, 0.1973, 0.2196], ["C", "2i", 0.2169, 0.6434, 0.9167], ["C", "2i", 0.2091, 0.153, 0.6909], ["C", "2i", 0.2781, 0.4748, 0.7673], ["C", "2i", 0.3905, 0.8478, 0.435], ["H", "2i", 0.0702, 0.6026, 0.314], ["H", "2i", 0.0046, 0.1257, 0.7574], ["H", "2i", 0.1595, 0.7893, 0.0477], ["H", "2i", 0.208, 0.496, 0.5656], ["H", "2i", 0.2008, 0.8846, 0.4919], ["H", "2i", 0.3502, 0.1354, 0.2714], ["H", "2i", 0.3739, 0.5815, 0.9698], ["O", "2i", 0.4744, 0.4161, 0.8221], ["N", "2i", 0.3042, 0.2871, 0.6406], ["N", "2i", 0.3967, 0.0639, 0.6447], ["N", "2i", 0.4354, 0.7114, 0.44], ["F", "2i", 0.1467, 0.3453, 0.3692], ["F", "2i", 0.2333, 0.0541, 0.0633]], "relaxed_in": "r²SCAN+rVV10", "starting_structure": "a measured one from the Crystallography Open Database"}, "ground_state": {"method": "r²SCAN+rVV10", "program": "dft", "energy_above_hull_meV_per_atom": 338, "magnetic_order": "none"}, "notes_on_the_results": {"notes": ["Electrons, whose edge lies at a point near k = (0.24, −0.12, 0.21): 38.7 mₑ at 16° from the normal to the bc plane, 61 at 16° from c and 200 at 2° from the normal to the ac plane, with a harmonic mean of 64. Their density-of-states mass, with all bands and valleys, is 18.1 mₑ. At the edge's own wavevector, the next band lies 0.33 eV higher. Among the states within 0.1 eV of the edge, that vertical distance falls to about 0.11 eV.", "The remaining notes are on the crystal's structure and ground state.", "Its volume ends 9% smaller than in the measured structure from which it began. The calculation leaves out thermal and zero-point expansion."], "on_the_method": {"known_error": "We have no test on crystals of molecules or on bands as narrow as its electrons' and holes', whose masses depend strongly on the functional, and whose real carriers often hop as small polarons."}}, "run_times": {"this_property": ["r²SCAN+rVV10 single point with band energies, 6 runs (46 atoms, 24 k-points): from 9 s (bands at 1 k-point) to 40 s (bands at 270 k-points) on 16 vCPUs, summing to 2.6 min.", "BoltzTraP2, band interpolation and Boltzmann transport (46 atoms, 9 bands, 542 irreducible k-points): 10 s on 4 vCPUs (AMD EPYC).", "Together these used 42 vCPU-minutes."]}}